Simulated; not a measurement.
{"formula": "Ti4InPN2", "space_group": "P-6m2", "property": "electric field gradients and quadrupole couplings", "method": {"name": "r²SCAN", "program": "dft", "known_error": "In our tests on 74 crystals, 83 quadrupole couplings of various elements lay typically 10% from the measured ones, and within 25% four times in five, though small ones can be far off."}, "notes": ["The gradients are for atoms at rest. Vzz is the tensor's principal value of largest size. A coupling is the size of eQVzz/h, for the isotope's tabulated quadrupole moment Q (Stone, IAEA, INDC(NDS)-0833, 2021). A site's number counts its element's sites in the structure's order.", "Spin–orbit coupling is left out, which can move the gradients at and beside In. In our tests it moved some heavy elements' by next to nothing, and Bi's in Bi₂Se₃ by over half."], "caution": "Some of these results are doubtful; see the notes after them.", "structure": {"cell": {"a": 3.113, "c": 12.626}, "sites": [["Ti", "2g", 0, 0, 0.3655], ["Ti", "2h", "1/3", "2/3", 0.1886], ["In", "1a", 0, 0, 0], ["P", "1d", "1/3", "2/3", 0.5], ["N", "2i", "2/3", "1/3", 0.2728]], "relaxed_in": "r²SCAN", "starting_structure": "a calculated one from the Open Quantum Materials Database"}, "values": {"sites": {"Ti1": {"Vzz_1e21_V_per_m2": -0.61, "asymmetry": 0.0, "isotope": "49Ti", "quadrupole_coupling_size_MHz": 3.62, "highest_NQR_line_MHz": 0.775}, "Ti2": {"Vzz_1e21_V_per_m2": 1.77, "asymmetry": 0.0, "isotope": "49Ti", "quadrupole_coupling_size_MHz": 10.6, "highest_NQR_line_MHz": 2.27}, "In": {"Vzz_1e21_V_per_m2": -22.9, "asymmetry": 0.0, "Vzz_axis": "along c", "isotope": "115In", "quadrupole_coupling_size_MHz": 428, "highest_NQR_line_MHz": 71.3}, "P": {"Vzz_1e21_V_per_m2": -2.56, "asymmetry": 0.0}, "N": {"Vzz_1e21_V_per_m2": -0.01}}}, "ground_state": {"method": "r²SCAN", "program": "dft", "energy_above_hull_meV_per_atom": 60, "magnetic_order": "none"}, "notes_on_the_results": {"notes": ["By Löwdin's projections, In's p orbital along the axis of Vzz holds 1.09 electrons, and the two across it 0.67 each on average. These counts move charge from anions to cations, so they compare only between sites with like neighbours, and to about 0.03 electron. In our tests such counts followed large changes of a gradient, but not always those of about 10%.", "At Ti1, Ti2, P and N, a coarser mesh of k-points may change the gradient by up to a quarter, or by 0.04 × 10²¹ V/m² where it is small.", "At N the asymmetry comes out as 0.00, and 14N's coupling and highest NQR line as 0.006 and 0.0045 MHz. Only Vzz is given as a value, and it shows only that the gradient is near zero, since in a metal so small a one may be mostly the k-mesh's noise."]}, "run_times": {"this_property": ["r²SCAN single point with electric field gradients (8 atoms, 4,732 k-points): 13 s on 16 vCPUs (AMD EPYC).", "r²SCAN single point with electric field gradients (8 atoms, 2,000 k-points): 23 s on 4 vCPUs (Intel Xeon).", "r²SCAN single point (8 atoms, 1,024 k-points): 16 s on 4 vCPUs (Intel Xeon).", "Together these used 6.1 vCPU-minutes."]}}